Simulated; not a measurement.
{"formula": "Ta4Nb5Au", "space_group": "P4/mmm", "property": "relaxed structure and formation energy", "method": {"name": "r²SCAN", "program": "our DFT code", "known_error": "On alloys and other crystals with few anions or none in our tests, it missed measured formation enthalpies by 0.05 eV per atom and volumes by 1.5% on average. Its competing phases and elements may have used any of our builds. Put on one zero, their energies agreed within 0.13 meV per atom in nine of ten, but about one magnetic run in fifty ended in another state."}, "notes": ["A learned potential took the relaxation's first steps, and DFT finished it. No distortion of lower symmetry was looked for, except any that an order of spins or orbitals brings, so the crystal may be unstable against one.", "The values with spin–orbit coupling rest on a further run, with no atom moved. All the others leave it out. In our tests on six compounds, our DFT code and VASP differed by 0.01 eV per atom on average in the coupling's effect on the formation energy.", "The hull is built from a list of measured and predicted phases of these elements, in the same method. Most of those were relaxed by a learned potential and then loosely by DFT, which in a few left the potential's cell as it was.", "In our tests the cohesive energies of 22 transition metals missed by 0.4 eV per atom on average, and a compound carries its elements' errors in proportion.", "The states at the Fermi level are averaged over about 0.1 eV.", "A label such as Ta1 counts that element's sites, in the structure's order.", "The formation energy is relative to bcc Ta, bcc Nb and fcc Au.", "Our list of phases has no other structure of this formula, so none was compared."], "values": {"formation_energy_eV_per_atom": -0.024, "energy_above_hull_meV_per_atom": 47, "cohesive_energy_eV_per_atom": 6.76, "band_gap_eV": 0.0, "states_at_fermi_level_per_eV_per_atom": 1.06, "unenhanced_sommerfeld_coefficient_mJ_per_K2_per_mol_of_atoms": 2.5, "density_g_per_cm3": 12.8, "volume_Å3_per_atom": 17.97, "magnetic_order": "none", "formation_energy_with_spin_orbit_eV_per_atom": -0.034, "band_gap_with_spin_orbit_eV": 0.0, "states_at_fermi_level_with_spin_orbit_per_eV_per_atom": 1.05, "dimensions_of_bonding": 3, "is_polar": false, "nearest_neighbours_Å": {"Ta–Nb": 2.82, "Nb–Au": 2.88}, "neighbours": {"Ta1": "8 Nb (4 at 2.86 and 4 at 2.90 Å) and 6 Ta (1 at 3.24, 1 at 3.29 and 4 at 3.33 Å)", "Ta2": "8 Nb (4 at 2.82 and 4 at 2.85 Å), 1 Au at 3.20 Å and 5 Ta (1 at 3.29 and 4 at 3.33 Å)", "Nb1": "8 Ta at 2.86 Å and 6 Nb (2 at 3.31 and 4 at 3.33 Å)", "Nb2": "8 Ta (4 at 2.85 and 4 at 2.90 Å) and 6 Nb (1 at 3.15, 1 at 3.31 and 4 at 3.33 Å)", "Nb3": "4 Ta at 2.82 Å, 4 Au at 2.88 Å and 6 Nb (1 at 3.15, 1 at 3.31 and 4 at 3.33 Å)", "Au": "8 Nb at 2.88 Å, 2 Ta at 3.20 Å and 4 Au at 3.33 Å"}, "lowest_mixture_of_other_formulas": [{"formula": "TaNb12Au3", "space_group": "Pmmm", "share_of_atoms": 0.48, "formation_energy_eV_per_atom": -0.121, "structure_is_by_analogy": true}, {"formula": "Ta", "space_group": "P-42_1m", "share_of_atoms": 0.36, "formation_energy_eV_per_atom": -0.01, "lies_below_the_elements_reference": true, "structure_is_from": "the Materials Project"}, {"formula": "TaNb14Au", "space_group": "P4/mmm", "share_of_atoms": 0.16, "formation_energy_eV_per_atom": -0.057, "structure_is_from": "Alexandria"}], "energy_above_that_mixture_meV_per_atom": 47}, "structure": {"cell": {"a": 3.327, "c": 16.235}, "sites": [["Ta", "2g", 0, 0, 0.0998], ["Ta", "2g", 0, 0, 0.3026], ["Nb", "1c", 0.5, 0.5, 0], ["Nb", "2h", 0.5, 0.5, 0.204], ["Nb", "2h", 0.5, 0.5, 0.3981], ["Au", "1b", 0, 0, 0.5]], "relaxed_in": "r²SCAN", "before_relaxation": {"source": "a calculated one from the Alexandria database", "space_group": "P4/mmm", "cell": {"a": 3.345, "c": 16.284}, "sites": [["Ta", "2g", 0, 0, 0.0995], ["Ta", "2g", 0, 0, 0.3021], ["Nb", "1c", 0.5, 0.5, 0], ["Nb", "2h", 0.5, 0.5, 0.2031], ["Nb", "2h", 0.5, 0.5, 0.3971], ["Au", "1b", 0, 0, 0.5]]}}, "notes_on_the_results": {"notes": ["No lower state came from starting with parallel or opposed spins."]}, "run_times": {"relaxation_and_ground_state": ["The learned potential PET-MAD, first guess at the structure, which DFT may not use (10 atoms): 11 s on 4 vCPUs (AMD EPYC).", "Our DFT code, r²SCAN single point, 19 runs (10 atoms): from 8 s (50 k-points, spin-polarised) to 27 s (256 k-points, spin-polarised, light settings) on 4 vCPUs (AMD EPYC), summing to 6.3 min.", "Our DFT code, r²SCAN single point, 2 runs (20 atoms, 128 k-points, spin-polarised, light settings): 17 to 18 s each on 16 vCPUs (AMD EPYC).", "Our DFT code, r²SCAN relaxation (10 atoms, 256 k-points, 6 steps): 13 s on 16 vCPUs (AMD EPYC).", "Our DFT code, r²SCAN single point with band energies (10 atoms, 288 k-points, bands at 141 k-points): 10 s on 16 vCPUs (AMD EPYC).", "Our DFT code, r²SCAN single point with density of states (10 atoms, 98 k-points, 784-point k-mesh for the density of states): 19 s on 4 vCPUs (AMD EPYC).", "Our DFT code, r²SCAN+SOC single point with density of states (10 atoms, 98 k-points, 784-point k-mesh for the density of states): 26 s on 16 vCPUs (AMD EPYC).", "Together these used 50 vCPU-minutes."]}}